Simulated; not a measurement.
{"formula": "BaMnO3", "space_group": "P6_3/mmc", "property": "the optical frequencies, with the atoms that move in each", "method": {"name": "lattice dynamics at Γ, starting from the crystal as relaxed in PBE+D3", "program": "our DFT code", "run_in": "PBE+D3", "as_run": ["Our DFT code calculated the vibrations at Γ by perturbation theory in PBE+D3, for the relaxed crystal, in its magnetic order and averaged over that order's domains."], "in_general": "The harmonic frequencies at the zone centre of the primitive cell are calculated in the ground state's own method and magnetic order, for a metal or an insulator. They leave out the longitudinal shift, anharmonicity and the rest of the zone, so they can't show that a crystal is stable. Against 15 or more crystals' measurements, r²SCAN's and HSE06's highest frequency was typically 2 or 3% off, more if soft. Our DFT code gives the force constants, or VASP the forces on displaced atoms, from which our own scripts take them. The scripts impose the crystal's symmetry and the acoustic sum rule, and find the modes."}, "notes": ["Our DFT code calculated the vibrations at Γ by perturbation theory in PBE+D3, for the relaxed crystal, in its magnetic order and averaged over that order's domains."], "structure": {"cell": {"a": 5.698, "c": 4.787}, "sites": [["Ba", "2c", "1/3", "2/3", 0.25], ["Mn", "2a", 0, 0, 0], ["O", "6h", 0.8499, 0.6998, 0.25]], "relaxed_in": "PBE+D3", "starting_structure": "a calculated one from the Materials Project"}, "values": {"lowest_optical_vibration_at_Γ_in_cm⁻¹": 31, "highest_vibration_at_Γ_without_the_longitudinal_shift_in_cm⁻¹": 653}, "notes_on_the_results": {"notes": ["Optical vibrations at Γ in cm⁻¹, each with the element that has the largest share of its kinetic energy: 31 (43% Ba), 71 (100% Ba), 112 (×2, 100% Ba), 131 (×2, 43% Ba), 133 (100% O), 234 (×2, 98% Mn), 253 (100% O), 329 (×2, 100% O), 346 (73% Mn), 361 (52% O), 377 (×2, 90% O), 388 (×2, 98% O), 404 (×2, 100% O), 516 (×2, 100% O), 539 (100% O), 589 (×2, 61% O), 626 (73% O), 653 (100% O). In a polar crystal these are the transverse frequencies.", "Each element's frequency in cm⁻¹, if one of its atoms moved in every primitive cell, all in step, with the other atoms held, as a root mean square over sites and directions: Ba 88, Mn 337 and O 424. The root mean square of all the frequencies at Γ, with the three acoustic ones as zero, is 364 cm⁻¹."]}, "run_times": {"this_calculation": ["Our DFT code, PBE+D3 DFPT Γ-point phonons with their ground state (20 atoms, 60 k-points, spin-polarised): 7.3 min on 16 vCPUs (AMD EPYC)."]}}